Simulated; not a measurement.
{"formula": "LaZn3As3", "space_group": "Pnma", "property": "spin–orbit splittings at the band edges", "method": {"name": "r²SCAN with spin–orbit coupling", "program": "dft", "known_error": "In our tests on 11 semiconductors with no atom heavier than tellurium, r²SCAN's split-off energies were typically 5% under the measured ones (in Carrier and Wei, arXiv:cond-mat/0403409), while its gaps are usually too narrow, and its spin splittings have had only one test against measurement (Sakano et al., arXiv:1205.3005)."}, "notes": ["The bands, and so the gap, were made self-consistent with spin–orbit coupling, with no atom moved.", "The crystal has an inversion, which with time reversal keeps every level twofold, so no band's spins are split.", "Coordinates of k are in the reciprocal axes of the conventional cell."], "caution": "The crystal's structure or ground state is in some doubt; see the notes after the results.", "structure": {"cell": {"a": 12.613, "b": 4.1, "c": 11.563}, "sites": [["La", "4c", 0.1622, 0.25, 0.0602], ["Zn", "4c", 0.0511, 0.25, 0.7655], ["Zn", "4c", 0.2211, 0.25, 0.3485], ["Zn", "4c", 0.4339, 0.25, 0.9643], ["As", "4c", 0.138, 0.25, 0.5664], ["As", "4c", 0.3543, 0.25, 0.7634], ["As", "4c", 0.4139, 0.25, 0.382]], "relaxed_in": "r²SCAN", "starting_structure": "a measured one from the Crystallography Open Database"}, "values": {"r²SCAN_gap_without_the_coupling_eV": 0.36, "r²SCAN_gap_with_the_coupling_eV": 0.3, "valence_top_at": "Γ", "conduction_bottom_at": "near k = (0.42, 0, 0)", "valence_spin_splitting_meV": 0, "valence_spin_splitting_coefficient_α_eV_Å": 0, "conduction_spin_splitting_meV": 0, "conduction_spin_splitting_coefficient_α_eV_Å": 0}, "ground_state": {"method": "r²SCAN", "program": "dft", "energy_above_hull_meV_per_atom": 0, "magnetic_order": "none"}, "notes_on_the_results": {"notes": ["Without the coupling, neither edge is a threefold level that lies clear of the other bands, so no split-off energy is given.", "The remaining notes are on the crystal's structure and ground state.", "In r²SCAN, a gap as narrow as this crystal's is often half the real one, or less."]}, "run_times": {"this_property": ["r²SCAN+SOC single point with band energies (28 atoms, 32 k-points, with a search for the band edges over many further k-points): 53 s on 16 vCPUs (AMD EPYC)."]}}